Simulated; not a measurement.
{"formula": "RbPtOsO6", "space_group": "Imma", "property": "magnetic ground state among collinear orders", "method": {"name": "r²SCAN", "program": "dft", "known_error": "On oxides and halides that come out as metals without a U in our tests, it told rightly whether a magnet has a net moment or is an antiferromagnet in 25 of 44, and gave moments to 32 of 38 that have no magnetic order. Its competing phases and elements may have used any of our builds. Put on one zero, their energies agreed within 0.13 meV per atom in nine of ten, but about one magnetic run in fifty ended in another state."}, "notes": ["The moments are spins alone, and a site's is that within a sphere whose radius is about 0.4 of its atom's shortest bond.", "A label such as O1 counts that element's sites, in the structure's order.", "The values with spin–orbit coupling rest on a further run, with no atom moved and the spins started along c. All the others leave it out.", "Without a U, r²SCAN can turn an insulating oxide or halide with moments into a metal.", "r²SCAN can give a metal moments that are too large, or that the real one lacks, and can choose the wrong order."], "caution": "Some of these results are doubtful; see the notes after them.", "structure": {"cell": {"a": 7.039, "b": 7.231, "c": 10.043}, "sites": [["Rb", "4e", 0, 0.25, 0.6299], ["Pt", "4c", 0.25, 0.25, 0.25], ["Os", "4a", 0, 0, 0], ["O", "4e", 0, 0.25, 0.3359], ["O", "4e", 0, 0.25, 0.954], ["O", "16j", 0.189, 0.0414, 0.1274]], "relaxed_in": "r²SCAN", "starting_structure": "a calculated one from the Alexandria database"}, "values": {"magnetic_order": "ferromagnetic", "kind_of_order_is_decided_in_this_method": false, "net_moment_μB_per_formula_unit": 0.49, "magnetisation_T": 0.045, "site_moments_μB": {"Pt": 0.12, "O1": 0.25}, "spin_polarisation_at_fermi_level_percent": -18, "with_spin_orbit": {"sizes_of_spin_moments_μB": {"O": {"from": 0.0, "to": 0.22}}, "net_spin_moment_μB_per_formula_unit": 0.65}, "without_it_on_the_same_k_points": {"sizes_of_spin_moments_μB": {"O": {"from": 0.0, "to": 0.23}}, "net_spin_moment_μB_per_formula_unit": 0.73}, "list_of_orders": [{"order": "spins opposed in all of the O1–O1 pairs at 4.89 Å", "energy_meV_per_magnetic_atom": -0.2}, {"order": "parallel spins", "energy_meV_per_magnetic_atom": 0}, {"order": "spins opposed in half of the O1–O1 pairs at 4.89 Å", "energy_meV_per_magnetic_atom": 0.6}, {"order": "parallel spins on O1 with Os opposed", "energy_meV_per_magnetic_atom": 1.9}]}, "ground_state": {"method": "r²SCAN", "program": "dft", "energy_above_hull_meV_per_atom": 47}, "notes_on_the_results": {"notes": ["By their coarse meshes of k-points, the list's energies can be several meV off.", "The polarisation is averaged over about 0.1 eV, and is negative since it favours the minority spin.", "The magnetic order is undecided, since the lowest states are too close to rank with confidence. One of them has no net moment, and the values are for another.", "No state is clearly lower than this one, of those found from ten collinear starts. The list's distances and energies, per magnetic atom, are from rougher runs with fewer k-points, on the structure relaxed from parallel spins. With the full k-points, and relaxed only where that promised a gain, the best other state lies 0.1 meV per magnetic atom higher. The list leaves out the state without moments, which lies at +42. The atoms that count as magnetic here are 1/6 of the O.", "Its states at the Fermi level have no value with spin–orbit coupling, since the ground state and the further runs with it and without it don't all have the same net moment, which may or may not be the coupling's doing."]}}